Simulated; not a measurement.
{"formula": "TiNb5Sn2", "space_group": "P-4m2", "property": "relaxed structure and formation energy", "method": {"name": "r²SCAN", "program": "dft", "known_error": "On alloys and other crystals with few anions or none in our tests, it missed measured formation enthalpies by 0.05 eV per atom and volumes by 1.5% on average. Its competing phases and elements may have used any of our builds. Put on one zero, their energies agreed within 0.13 meV per atom in nine of ten, but about one magnetic run in fifty ended in another state."}, "notes": ["A learned potential took the relaxation's first steps, and DFT finished it. No distortion of lower symmetry was looked for, except any that an order of spins or orbitals brings, so the crystal may be unstable against one.", "The values with spin–orbit coupling rest on a further run, with no atom moved and the spins started along c. All the others leave it out.", "The hull is built from a list of measured and predicted phases of these elements, in the same method. Most of those were relaxed by a learned potential and then loosely by DFT, which in a few left the potential's cell as it was.", "In our tests the cohesive energies of 22 transition metals missed by 0.4 eV per atom on average, and a compound carries its elements' errors in proportion.", "The states at the Fermi level are averaged over about 0.1 eV.", "A label such as Nb1 counts that element's sites, in the structure's order.", "The formation energy is relative to ω-Ti (lower in r²SCAN than its usual form), bcc Nb and grey Sn.", "Our list of phases has no other structure of this formula, so none was compared.", "r²SCAN puts grey tin, the reference for Sn, about 0.1 eV per atom too far below white tin, the metal (against the real difference in Mehl et al., arXiv:2010.07168). So a metal's formation energy can be about 0.1 eV too high for each Sn atom, as our fit to measured intermetallics also finds, with a wide scatter. That changes its energy above the hull only where elemental Sn is a competing phase."], "caution": "Some of these results are doubtful; see the notes after them.", "structure": {"cell": {"a": 5.273, "c": 5.336}, "sites": [["Ti", "1a", 0, 0, 0], ["Nb", "1d", 0, 0, 0.5], ["Nb", "4k", 0.246, 0.5, 0.2584], ["Sn", "2g", 0, 0.5, 0.7574]], "relaxed_in": "r²SCAN", "before_relaxation": {"source": "a calculated one from the Open Quantum Materials Database", "space_group": "P-4m2", "cell": {"a": 5.312, "c": 5.294}, "sites": [["Ti", "1a", 0, 0, 0], ["Nb", "1d", 0, 0, 0.5], ["Nb", "4k", 0.2501, 0.5, 0.2558], ["Sn", "2g", 0, 0.5, 0.7565]]}}, "values": {"formation_energy_eV_per_atom": -0.236, "energy_above_hull_meV_per_atom": 23, "cohesive_energy_eV_per_atom": 5.66, "band_gap_eV": 0.0, "states_at_fermi_level_per_eV_per_atom": 1.31, "unenhanced_sommerfeld_coefficient_mJ_per_K2_per_mol_of_atoms": 3.08, "density_g_per_cm3": 8.39, "volume_Å3_per_atom": 18.55, "magnetic_order": "antiferromagnetic", "kind_of_order_is_decided_in_this_method": true, "net_moment_μB_per_formula_unit": 0.0, "formation_energy_with_spin_orbit_eV_per_atom": -0.237, "band_gap_with_spin_orbit_eV": 0.0, "states_at_fermi_level_with_spin_orbit_per_eV_per_atom": 1.31, "dimensions_of_bonding": 3, "is_polar": false, "nearest_neighbours_Å": {"Nb–Nb": 2.59, "Ti–Nb": 2.67, "Ti–Sn": 2.94}, "neighbours": {"Ti": "10 Nb (2 at 2.67 and 8 at 3.25 Å) and 4 Sn at 2.94 Å", "Nb1": "2 Ti at 2.67 Å (180° apart), 4 Sn at 2.97 Å and 8 Nb at 3.21 Å", "Nb2": "8 Nb (2 at 2.59 to 2.68 and 6 at 3.20 to 3.35 Å), 4 Sn (3 at 2.96 and 1 at 2.97 Å) and 2 Ti at 3.25 Å", "Sn": "2 Ti at 2.94 Å and 10 Nb (6 at 2.96 and 4 at 2.97 Å) [icosahedron]"}, "lowest_mixture_of_other_formulas": [{"formula": "Nb3Sn", "space_group": "Pm-3n", "share_of_atoms": 0.75, "formation_energy_eV_per_atom": -0.226, "structure_is_from": "the Materials Project"}, {"formula": "Ti2NbSn", "space_group": "Cmcm", "share_of_atoms": 0.25, "formation_energy_eV_per_atom": -0.358, "structure_is_from": "OQMD"}], "energy_above_that_mixture_meV_per_atom": 23}, "notes_on_the_results": {"notes": ["The relaxed crystal is itself among the listed phases, one from OQMD.", "DFT often gives a metal weak moments that the real one lacks, so this one's may not be real."]}, "run_times": {"relaxation_and_ground_state": ["The learned potential PET-MAD, first guess at the structure, which DFT may not use (8 atoms): 12 s on 4 vCPUs (AMD EPYC).", "r²SCAN single point, 12 runs: from 9 s (8 atoms, 288 k-points, light settings) to 53 s (16 atoms, 144 k-points, spin-polarised, light settings) on 4 vCPUs (AMD EPYC), summing to 5.2 min.", "r²SCAN single point, 3 runs (16 atoms, spin-polarised): from 19 s to 27 s (both of those: 144 k-points, light settings) on 16 vCPUs (AMD EPYC), summing to 67 s.", "r²SCAN relaxation, 5 runs (spin-polarised): from 17 s (8 atoms, 250 k-points, 7 steps) to 65 s (16 atoms, 300 k-points, 5 steps) on 16 vCPUs (AMD EPYC), summing to 2.3 min.", "r²SCAN single point with band energies (16 atoms, 300 k-points, bands at 94 k-points, spin-polarised): 62 s on 16 vCPUs (AMD EPYC).", "r²SCAN single point with density of states (16 atoms, 75 k-points, 600-point k-mesh for the density of states, spin-polarised): 41 s on 16 vCPUs (AMD EPYC).", "r²SCAN+SOC single point with density of states (16 atoms, 75 k-points, 600-point k-mesh for the density of states): 31 s on 16 vCPUs (AMD EPYC).", "Together these used 1.9 vCPU-hours."]}}